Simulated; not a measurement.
{"formula": "Mg3TcN4", "space_group": "Pmn2_1", "property": "magnetic ground state among collinear orders", "method": {"name": "r²SCAN", "program": "dft", "known_error": "On metals with no moment on V to Ni or in an f shell in our tests, it told rightly whether a magnet has a net moment or is an antiferromagnet in 4 of 7, gave moments to 7 of 18 that have no magnetic order, and made weak magnets' moments several times too large. Its competing phases and elements may have used any of our builds. Put on one zero, their energies agreed within 0.13 meV per atom in nine of ten, but about one magnetic run in fifty ended in another state."}, "notes": ["The moments are spins alone, and a site's is that within a sphere whose radius is about 0.4 of its atom's shortest bond.", "A label such as N1 counts that element's sites, in the structure's order.", "The polarisation is averaged over about 0.1 eV.", "r²SCAN can give a metal moments that are too large, or that the real one lacks, and can choose the wrong order."], "caution": "Some of these results are doubtful; see the notes after them.", "structure": {"cell": {"a": 6.708, "b": 5.8, "c": 5.246}, "sites": [["Mg", "2a", 0, 0.1566, 0], ["Mg", "4b", 0.2475, 0.3322, 0.4992], ["Tc", "2a", 0, 0.8289, 0.4916], ["N", "2a", 0, 0.1342, 0.5974], ["N", "2a", 0, 0.8218, 0.1404], ["N", "4b", 0.2304, 0.6801, 0.5981]], "relaxed_in": "r²SCAN", "starting_structure": "a calculated one from the Open Quantum Materials Database"}, "values": {"magnetic_order": "ferromagnetic", "kind_of_order_is_decided_in_this_method": true, "net_moment_μB_per_formula_unit": 1.0, "magnetisation_T": 0.11, "site_moments_μB": {"Tc": 0.47, "N1": 0.04, "N2": 0.04}, "spin_polarisation_at_fermi_level_percent": 100, "whole_band_gap_of_the_insulating_spin_eV": 2.9, "list_of_orders": [{"order": "parallel spins", "energy_meV_per_magnetic_atom": 0}, {"order": "spins opposed in 1/4 of the Tc–Tc pairs at 4.70 Å, none at 5.80 Å and half at 6.71 Å", "energy_meV_per_magnetic_atom": 9.2}, {"order": "spins opposed in all of the Tc–Tc pairs at 4.70 Å, all at 5.80 Å and none at 6.71 Å", "energy_meV_per_magnetic_atom": 14.3}, {"order": "spins opposed in half of the Tc–Tc pairs at 4.70 Å, none at 5.80 Å and none at 6.71 Å", "energy_meV_per_magnetic_atom": 15.5}]}, "ground_state": {"method": "r²SCAN", "program": "dft", "energy_above_hull_meV_per_atom": 3}, "notes_on_the_results": {"notes": ["By their coarse meshes of k-points, the list's energies can be several meV off.", "This is the lowest state found from 12 collinear starts. The list's distances and energies, per Tc, are from rougher runs with fewer k-points, on the structure relaxed from parallel spins. With the two compared states relaxed and with the full k-points, the best other state of short period (spins opposed in all of the pairs at 4.70 Å, all at 5.80 Å and none at 6.71 Å) lies 13.8 meV per Tc higher. An order that turns over less often, as with two layers up and two down, or unevenly, as with one spin in four, lies closer to parallel spins, at +8.6 meV per Tc with the full k-points, but isn't counted as the best other state. The list leaves out further states, from +15.8 up.", "It is a half-metal, with its gap in the minority spin."]}}